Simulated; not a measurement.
{"formula": "Ag2Sc2HfS6", "space_group": "P-31m", "property": "orbital make-up of the electronic states", "method": {"name": "r²SCAN, with Löwdin's projections of the states", "program": "our DFT code", "known_error": "In our tests on 61 crystals, our DFT code and VASP agreed within 0.05 eV on a centre and 1 point on a share nine times in ten, but another choice of orbitals often changes a share by 10 to 60% of itself, and typically moves a centre by 0.1 eV, or by 0.3 for an early metal's d and 0.7 for a metal's p."}, "notes": ["Our DFT code projects the states on free atoms' orbitals, made orthogonal by Löwdin's method, and our own script averages over energy, so counts and shares are approximate.", "A shell's centre is the mean energy of the middle 80% of its filled states, over all its element's atoms, and its marks are the means around their 10% and 90% points. Its count includes its share of the bonds, so a formally empty shell has one too.", "The shares of the highest filled and the lowest empty state are means over any states that are degenerate with them. Those within 0.3 eV can differ, since a flatter band nearby can outweigh that state.", "The rest of the states lies in shells that aren't named, such as most elements' outer s, or in no orbital, as between the atoms. Most metals' empty p shells aren't projected on, so their neighbours' counts and shares take in part of that weight.", "The d shell of Sc is wide enough to take in part of the neighbours' states, so its weight in the filled states can be too high.", "These states are calculated without spin–orbit coupling, which would split Hf 5d.", "The remaining notes are on the crystal's structure and ground state.", "r²SCAN puts Cu's and Ag's filled d levels too high, so such a compound's gap is typically 0.6 to 1.1 eV too narrow, and can close."], "values": {"filled_shells": {"Ag 4d": {"electrons_per_atom": 9.8, "centre_eV": -3.16, "lower_mark_eV": -4.3, "upper_mark_eV": -1.4}, "Sc 3d": {"electrons_per_atom": 1.7, "centre_eV": null, "lower_mark_eV": null, "upper_mark_eV": -1.2}, "Hf 5d": {"electrons_per_atom": 2.6, "centre_eV": null, "lower_mark_eV": null, "upper_mark_eV": -1.3}, "S 3p": {"electrons_per_atom": 4.8, "centre_eV": -2.78, "lower_mark_eV": -4.6, "upper_mark_eV": -0.9}}, "shares_within_0.3_eV_of_the_valence_band_top_percent": {"S 3p": 72, "Ag 4d": 21, "Sc 3d": 2, "Hf 5d": 1, "the rest": 3}, "shares_within_0.3_eV_of_the_conduction_band_bottom_percent": {"Sc 3d": 46, "Hf 5d": 27, "S 3p": 12, "Ag 4d": 1, "the rest": 14}, "shares_of_the_highest_filled_state_percent": {"S 3p": 82, "Ag 4d": 16, "Sc 3d": 1, "the rest": 1}, "shares_of_the_lowest_empty_state_percent": {"Sc 3d": 51, "Hf 5d": 29, "S 3p": 10, "the rest": 10}}, "structure": {"cell": {"a": 6.383, "c": 6.392}, "sites": [["Ag", "2c", "1/3", "2/3", 0], ["Sc", "2d", "1/3", "2/3", 0.5], ["Hf", "1b", 0, 0, 0.5], ["S", "6k", 0.3283, 0, 0.2735]], "relaxed_in": "r²SCAN", "starting_structure": "a calculated one from the Alexandria database"}, "ground_state": {"method": "r²SCAN", "program": "our DFT code", "energy_above_hull_meV_per_atom": 20, "magnetic_order": "none"}, "notes_on_the_results": {"notes": ["Part of Sc 3d lies far down, among the s bands, which pull its lower mark down to −9.6 eV, and can pull its centre too, which comes out at −3.09 eV, so neither is given as a value.", "Part of Hf 5d lies far down, among the s bands, which pull its lower mark down to −11.7 eV, and can pull its centre too, which comes out at −3.97 eV, so neither is given as a value.", "Energies are from the valence-band top, and states are counted down to −12 eV, or −17 for Sc 3d, Hf 5d and S 3p. A shell may have gaps between its marks, so its centre is a mean and needn't be a level. Weight in a distant band can pull a mark far out, and the centre too.", "The remaining notes are on the crystal's structure and ground state.", "The crystal's relaxation began in space group C2/m with 11 atoms in the primitive cell, and ended within 0.03 Å of the higher symmetry of space group P-31m."]}, "run_times": {"this_property": ["Our DFT code, r²SCAN single point with density of states (11 atoms, 100 k-points, 900-point k-mesh for the density of states): 33 s on 16 vCPUs (AMD EPYC)."]}}